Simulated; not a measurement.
{"formula": "Cu2O", "space_group": "Cmcm", "property": "relaxed structure and formation energy", "method": {"name": "r²SCAN", "program": "dft", "known_error": "On oxides and halides in our tests, it missed measured formation enthalpies by 0.07 eV per atom and volumes by 1% on average. Its competing phases and elements may have used one too. Put on one zero, their energies agreed within 0.13 meV per atom in nine of ten, but about one magnetic run in fifty ended in another state."}, "notes": ["The hull is built from a list of measured and predicted phases of these elements, in the same method. Most of those were relaxed by a learned potential and then loosely by DFT, which in a few left the potential's cell as it was.", "In our tests the cohesive energies of 22 transition metals missed by 0.4 eV per atom on average, and a compound carries its elements' errors in proportion.", "A label such as Cu1 counts that element's sites, in the structure's order.", "The formation energy is relative to fcc Cu and O₂ molecules.", "r²SCAN binds monovalent Cu in oxides too weakly against divalent Cu and the metal, by about 0.1 eV for each Cu atom in our test against measurement. So it makes Cu₂O unstable against CuO and Cu, though the real one is stable.", "r²SCAN puts Cu's and Ag's filled d levels too high, so such a compound's gap is typically 0.8 to 1.5 eV too narrow, and can close."], "caution": "Some of these results are doubtful; see the notes after them.", "structure": {"cell": {"a": 3.692, "b": 7.215, "c": 5.888}, "sites": [["Cu", "4a", 0, 0, 0], ["Cu", "4c", 0, 0.311, 0.25], ["O", "4c", 0, 0.8437, 0.25]], "relaxed_in": "r²SCAN", "before_relaxation": {"source": "a calculated one from the Open Quantum Materials Database", "space_group": "Cmcm", "cell": {"a": 3.725, "b": 6.75, "c": 6.209}, "sites": [["Cu", "4a", 0, 0, 0], ["Cu", "4c", 0, 0.3268, 0.25], ["O", "4c", 0, 0.8475, 0.25]]}}, "values": {"formation_energy_eV_per_atom": -0.394, "energy_above_hull_meV_per_atom": 120, "cohesive_energy_eV_per_atom": 3.94, "band_gap_eV": 0.72, "gap_is_direct": false, "least_direct_gap_eV": 1.21, "density_g_per_cm3": 6.06, "volume_Å3_per_atom": 13.07, "magnetic_order": "none", "dimensions_of_bonding": 3, "is_polar": false, "nearest_neighbours_Å": {"Cu–O": 1.85}, "neighbours": {"Cu1": "2 O at 1.85 Å (180° apart) and 6 Cu (2 at 2.68 and 4 at 2.73 Å)", "Cu2": "2 O at 1.86 Å (165° apart) and 6 Cu (2 at 2.68 and 4 at 2.73 Å)", "O": "4 Cu (2 at 1.85 and 2 at 1.86 Å)"}, "lowest_mixture_of_other_formulas": [{"formula": "CuO", "space_group": "C2/c", "share_of_atoms": 0.667, "formation_energy_eV_per_atom": -0.771, "structure_is_from": "the Materials Project"}, {"formula": "Cu", "share_of_atoms": 0.333}], "energy_above_that_mixture_meV_per_atom": 120}, "measured": ["Measured on Cu2O (phase not stated): band gap 2.1 eV (low temperature, from exciton series, optical absorption).", "Measured on Cu2O (Pn-3m): band gap 2.17 eV.", "Measured on Cu2O (cubic): band gap 2.17 eV (0 K, direct).", "Measured on Cu2O (Pn-3m): band gap 2.0 eV (bulk).", "Measured on Cu2O (cuprite, Pn-3m): band gap 2.0 eV.", "Measured on Cu2O (Pn-3m): band gap 2.1 eV (direct).", "Measured on Cu2O (Pn-3m): cohesive energy 3.77 eV per atom (heats of formation).", "Measured on Cu2O (Pn-3m): cohesive energy 3.7721 eV per atom (0 K).", "Measured on Cu2O (cubic, Pn-3m): density 6.04 g/cm³.", "Measured on Cu2O (Pn-3m): density 6 g/cm³ (293 to 298 K).", "Measured on Cu2O (cubic, Pn-3m): density 6 g/cm³ (298 K).", "Measured on Cu2O (cubic, Pn-3m): formation enthalpy -168.6 kJ/mol.", "Measured on Cu2O (cuprite, Pn-3m): formation enthalpy -168.6 kJ/mol (298 K).", "Measured on Cu2O (Pn-3m): volume 12.97 Å³/atom (diffraction).", "Measured on Cu2O (Pn-3m): volume 12.96 Å³/atom (diffraction)."], "notes_on_the_results": {"notes": ["DFT reaches this structure both by itself and after a learned potential has taken the relaxation's first steps. No distortion of lower symmetry was looked for, except any that an order of spins or orbitals brings, so the crystal may be unstable against one.", "In a separate calculation of its elastic constants at 0 K, a strain lowered the structure's energy, so it came out mechanically unstable. These values are for it undistorted.", "Another structure of this formula, a measured one (COD 9007497) in space group Pn-3m, lies 93 meV per atom below the crystal. That structure has a formation energy of −0.487 eV per atom and 12.7 Å³ per atom, and is listed with 6 atoms in its primitive cell. On its own mesh of k-points, that structure's gap is 0.8 eV in r²SCAN (a full calculation, which looks between those k-points, may find it up to 1 eV narrower, or closed).", "No moments survive from a start with parallel spins.", "The band gap is indirect, from the zone-boundary point k = (0.5, 0.5, 0) to Γ. The least direct gap lies at a point near k = (0.11, 0, 0). Here k is in the reciprocal axes of the conventional cell."]}, "run_times": {"relaxation_and_ground_state": ["The learned potential PET-MAD, first guess at the structure, which DFT may not use (6 atoms): 14 s on 4 vCPUs (AMD EPYC).", "r²SCAN single point, 5 runs (6 atoms): from 6 s to 9 s (both of those: 480 k-points) on 4 vCPUs (AMD EPYC), summing to 37 s.", "r²SCAN relaxation, 3 runs (6 atoms): from 5 s (120 k-points, 2 steps) to 12 s (240 k-points, 7 steps) on 4 vCPUs (AMD EPYC), summing to 25 s.", "r²SCAN single point with band energies, 3 runs (6 atoms, 400 k-points): from 7 s (bands at 26 k-points) to 12 s (bands at 270 k-points) on 4 vCPUs (AMD EPYC), summing to 27 s.", "Together these used 6.9 vCPU-minutes."]}}